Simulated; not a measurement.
{"formula": "LaGa2Al2", "space_group": "I4/mmm", "property": "electron–phonon coupling and superconductivity", "method": {"name": "Harmonic phonons and their coupling to the electrons by linear response in r²SCAN, without spin–orbit coupling, and then the isotropic Eliashberg equations, with an assumed μ* of 0.13, the conventional value (arXiv:cond-mat/9604124), which we take at the phonons' root mean square energy", "program": "dft", "known_error": "In our tests on 39 superconductors it gave 0.3 to 5.5 times the measured transition temperature, and typically 1.3 times, on 20 its λ was typically 1.5 times the value inferred from experiment, and a few metals that hardly superconduct, or don't, got transitions of up to 12 K."}, "notes": ["The mesh of phonons stands for a supercell 12 Å wide. The electrons' smearing of 0.4 eV, with which the phonons were calculated, can hide a weak charge-density wave. For the sums over the Fermi surface, the phonons and their coupling were interpolated onto a much denser mesh.", "Our own script gets the gap at 0 K, which is Δ and not 2Δ, from the isotropic transition by Mitrović's fit, the coherence length from that gap, and the penetration depth from λ and the plasma energy, as means over directions for a crystal without defects."], "caution": "Some of these results are doubtful; see the notes after them.", "structure": {"cell": {"a": 4.265, "c": 11.145}, "sites": [["La", "2a", 0, 0, 0], ["Ga", "4e", 0, 0, 0.386], ["Al", "4d", 0, 0.5, 0.25]], "relaxed_in": "r²SCAN", "starting_structure": "a calculated one from the Materials Project"}, "values": {"electron_phonon_coupling_lambda": 0.5, "lambda_by_the_element_that_moves": {"La": 0.14, "Ga": 0.22, "Al": 0.14}, "three_lowest_branches_share_of_lambda_percent": 32, "most_strongly_coupled_share_of_the_zone_that_gives_half_of_lambda_percent": 43, "superconducting_temperature_K": 1.1, "superconducting_temperature_at_other_mu_star_K": {"0.10": 1.9, "0.16": 0.57}, "superconducting_temperature_anisotropic_K": 1.1, "superconducting_temperature_by_mcmillans_formula_K": 1.3, "superconducting_temperature_by_allen_and_dynes_formula_K": 1.3, "superconducting_gap_meV": 0.17, "gap_spread_percent": 24, "london_penetration_depth_nm": 46, "coherence_length_nm": 590, "sommerfeld_coefficient_with_phonon_enhancement_mJ_per_K2_per_mol_of_formula_units": 7.6, "states_of_both_spins_at_fermi_level_per_eV_per_atom": 0.43, "plasma_energy_eV": 5.3, "root_mean_square_fermi_speed_1e6_m_per_s": 0.71, "coupling_weighted_logarithmic_mean_phonon_energy_meV": 15, "coupling_weighted_root_mean_square_phonon_energy_meV": 20, "lambda_times_mean_square_phonon_energy_meV2": 190, "phonon_energy_below_which_half_of_lambda_lies_meV": 14, "highest_phonon_energy_meV": 35}, "ground_state": {"method": "r²SCAN", "program": "dft", "energy_above_hull_meV_per_atom": 0, "magnetic_order": "none"}, "notes_on_the_results": {"notes": ["The anisotropic transition temperature is from equations that let the gap vary over the Fermi surface, and follow the density of states away from the Fermi level. At a quarter of that temperature, the middle 90% of the states at the Fermi level have gaps of 0.16 to 0.20 meV, a spread of 24% of their mean.", "With an eighth of the points on the mesh for the Fermi surface, λ comes out within 1%, and the transition within 0.1 K. The full mesh's density of states is within 3% of the converged one. The phonons' own mesh wasn't refined. At q = (0.5, 0, 0.5) in the reciprocal axes of the cell that is given, where a distortion would double the primitive cell, the phonons are merely interpolated, so an instability there could be missed."]}, "run_times": {"this_property": ["r²SCAN single point, 2 runs (5 atoms): 4 s (100 k-points) and 8 s (864 k-points) on 4 vCPUs (AMD EPYC).", "r²SCAN relaxation (5 atoms, 400 k-points, 2 steps): 7 s on 4 vCPUs (AMD EPYC).", "r²SCAN DFPT electron–phonon coupling with its ground state, Boltzmann resistivity and Eliashberg equations (5 atoms, 432 k-points, 16-point q-mesh, 8,192-point fine k- and q-mesh): 36 min on 16 vCPUs (AMD EPYC).", "Together these used 9.7 vCPU-hours."]}}